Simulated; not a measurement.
{"formula": "La23Mg4Rh7", "space_group": "P6_3mc", "property": "magnetic ground state among collinear orders", "method": {"name": "r²SCAN", "program": "dft", "known_error": "On metals with no moment on V to Ni or in an f shell in our tests, it told rightly whether a magnet has a net moment or is an antiferromagnet in 4 of 7, gave moments to 7 of 18 that have no magnetic order, and made weak magnets' moments several times too large. Its competing phases and elements may have used any of our builds. Put on one zero, their energies agreed within 0.13 meV per atom in nine of ten, but about one magnetic run in fifty ended in another state."}, "notes": ["The moments are spins alone, and a site's is that within a sphere whose radius is about 0.4 of its atom's shortest bond.", "A label such as La1 counts that element's sites, in the structure's order."], "caution": "Some of these results are doubtful; see the notes after them.", "values": {"magnetic_order": "ferromagnetic", "kind_of_order_is_decided_in_this_method": false, "net_moment_μB_per_formula_unit": 1.13, "magnetisation_T": 0.013, "site_moments_μB": {"La1": 0.04, "La2": 0.07, "La3": 0.03, "La7": 0.05, "La8": -0.04, "La9": 0.03}, "spin_polarisation_at_fermi_level_percent": -1, "list_of_orders": [{"order": "parallel spins", "energy_meV_per_magnetic_atom": 0}, {"order": "no moments", "energy_meV_per_magnetic_atom": 1.5}]}, "structure": {"cell": {"a": 10.206, "c": 23.153}, "sites": [["La", "2a", 0, 0, 0], ["La", "2b", "1/3", "2/3", 0.1488], ["La", "6c", 0.1275, 0.8725, 0.1333], ["La", "6c", 0.2059, 0.7941, 0.2829], ["La", "6c", 0.2081, 0.7919, 0.45], ["La", "6c", 0.2073, 0.7927, 0.7209], ["La", "6c", 0.2092, 0.7908, 0.991], ["La", "6c", 0.4596, 0.5404, 0.8567], ["La", "6c", 0.4597, 0.5403, 0.5873], ["Mg", "2a", 0, 0, 0.2513], ["Mg", "6c", 0.1038, 0.8962, 0.8635], ["Rh", "2b", "1/3", "2/3", 0.3678], ["Rh", "6c", 0.1437, 0.8563, 0.5625], ["Rh", "6c", 0.4808, 0.5192, 0.2142]], "relaxed_in": "r²SCAN", "starting_structure": "a calculated one from the Materials Project"}, "ground_state": {"method": "r²SCAN", "program": "dft", "energy_above_hull_meV_per_atom": 0}, "notes_on_the_results": {"notes": ["By their coarse meshes of k-points, the list's energies can be several meV off.", "The polarisation is averaged over about 0.1 eV, and is negative since it favours the minority spin.", "The magnetic order is undecided, since the lowest states are too close to rank with confidence. One of them has no moments, and the values are for another. DFT often gives a metal weak moments that the real one lacks, so this one's may not be real.", "No state is clearly lower than this one, of those found from 12 collinear starts. The list's distances and energies, per magnetic atom, are from rougher runs with fewer k-points, on the structure relaxed from parallel spins. With the full k-points, and relaxed only where that promised a gain, the best other state lies 1.2 meV per magnetic atom higher. One rougher run, whose opposed spins are slight within the atomic spheres, ended 1.4 meV per magnetic atom below parallel spins, and isn't counted among the other states. The atoms that count as magnetic here are 35% of the La."]}}